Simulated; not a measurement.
{"formula": "Na5AuO2Se", "space_group": "P4/mmm", "property": "band gap", "method": {"name": "HSE06, without phonons or spin–orbit coupling, but for the values that name the coupling", "program": "dft", "known_error": "In our tests on 150 semiconductors to which it gave 1 to 4 eV, HSE06 missed the measured gap by 0.3 eV on average, and was up to about 1 eV too narrow in ionic ones."}, "notes": ["The change that spin–orbit coupling makes to the gap is from HSE06 made self-consistent with it.", "In our tests on 16 gaps under 4 eV, HSE06 with the coupling was 0.2 eV narrower than measured on average, and it can be 1 eV narrower in an ionic crystal."], "values": {"band_gap_eV": 2.82, "gap_type": "indirect", "valence_top_at": "Z", "conduction_bottom_at": "X", "least_direct_gap_eV": 3.04, "least_direct_gap_at": "X", "band_gap_with_spin_orbit_eV": 2.67, "least_direct_gap_with_spin_orbit_eV": 2.93}, "structure": {"cell": {"a": 4.587, "c": 8.522}, "sites": [["Na", "1a", 0, 0, 0], ["Na", "4i", 0, 0.5, 0.238], ["Au", "1b", 0, 0, 0.5], ["O", "2g", 0, 0, 0.2653], ["Se", "1c", 0.5, 0.5, 0]], "relaxed_in": "r²SCAN", "starting_structure": "a calculated one, made by putting other elements into a structure from the Materials Project or the Crystallography Open Database and relaxing it with the learned potential PET-OMat"}, "ground_state": {"method": "r²SCAN", "program": "dft", "energy_above_hull_meV_per_atom": 0, "band_gap_eV": 2.1, "band_gap_with_spin_orbit_eV": 1.94, "magnetic_order": "none"}, "run_times": {"this_property": ["HSE06 single point with band energies, 2 runs (9 atoms): 9 s (18 k-points, bands at 2 k-points) and 14 s (75 k-points, bands at 5 k-points) on 16 vCPUs (AMD EPYC).", "HSE06+SOC single point with band energies (9 atoms, 18 k-points, bands at 2 k-points): 28 s on 16 vCPUs (AMD EPYC).", "Together these used 14 vCPU-minutes."]}}